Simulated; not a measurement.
{"formula": "Rb3SrCr2Cl9", "space_group": "P-3m1", "property": "band gap", "method": {"name": "HSE06, without phonons or spin–orbit coupling", "program": "dft", "known_error": "In our tests on 44 magnetic insulators of 3d metals, HSE06 missed the measured gap, mostly an edge of absorption, by 0.7 eV on average, and was usually too wide."}, "notes": ["HSE06 can hold up moments and open a false gap in a compound that is really a metal, as many with one d electron or a mixed valence are.", "The remaining notes are on the crystal's structure and ground state.", "r²SCAN+U+rVV10 can choose the wrong magnetic order, or give one to a crystal that really has none."], "caution": "Some of these results are doubtful; see the notes after them.", "values": {"band_gap_eV": 1.8, "gap_type": "direct", "valence_top_at": "M", "conduction_bottom_at": "M", "least_direct_gap_eV": 1.8, "sizes_of_the_largest_moments_within_atomic_spheres_μB": {"Cr": 3.5}}, "structure": {"cell": {"a": 7.241, "c": 9.064}, "sites": [["Rb", "1a", 0, 0, 0], ["Rb", "2d", "1/3", "2/3", 0.3141], ["Sr", "1b", 0, 0, 0.5], ["Cr", "2d", "1/3", "2/3", 0.8494], ["Cl", "3e", 0.5, 0, 0], ["Cl", "6i", 0.175, 0.825, 0.6882]], "relaxed_in": "r²SCAN+U+rVV10 (U = 1 eV on Cr)", "starting_structure": "a calculated one from the Alexandria database"}, "ground_state": {"method": "r²SCAN+U+rVV10", "program": "dft", "energy_above_hull_meV_per_atom": 54, "band_gap_eV": 0.0, "magnetic_order": "ferromagnetic", "kind_of_order_is_decided_in_this_method": false}, "notes_on_the_results": {"notes": ["Both edges belong to the majority spin.", "HSE06's state is the lower of two that were found with the d or f orbitals filled differently, by 34 meV per atom.", "The structure was relaxed as a metal's, since r²SCAN+U+rVV10 leaves it no gap.", "The remaining notes are on the crystal's structure and ground state.", "The magnetic order is undecided, since the lowest states are too close to rank with confidence.", "The Cr ions lie on a symmetry axis and, by a rough count from the net moment, may have their d level partly filled, and no run started from a Jahn–Teller distortion that alternates from ion to ion. So r²SCAN+U+rVV10 could have missed a gap that needs such a distortion, or an order of the orbitals or charges.", "The crystal comes out as a metal with its U, which suits insulators: a U favours moments, and an order of charges or orbitals that would open a gap can be missed."]}, "run_times": {"this_property": ["HSE06 single point with band energies (15 atoms, 36 k-points, bands at 6 k-points, spin-polarised): 57 s on 16 vCPUs (Intel Xeon).", "HSE06 single point with band energies, 2 runs (15 atoms, 36 k-points, spin-polarised): 1.9 min (bands at 6 k-points) and 2.6 min (bands at 9 k-points) on 32 vCPUs (Intel Xeon).", "PBEsol+U single point, 6 runs (15 atoms, 9 k-points, spin-polarised): 9 to 32 s each on 4 vCPUs (Intel Xeon), summing to 2.5 min.", "PBEsol+U search for the lowest filling of the orbitals (15 atoms, 9 k-points, spin-polarised, light settings): 3.5 min on 4 vCPUs (Intel Xeon).", "Together these used 3.1 vCPU-hours."]}}